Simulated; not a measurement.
{"series": "Adatoms on Co(0001) with Ag in a quarter of its top layer", "what_changes": "the adatom", "about": "These values are gathered from the members' own records, and the series may have further members that aren't given here. A pair of members is compared in the methods that have both. The methods disagree on it if two put it in opposite orders, each by more than any stated margin, and it's otherwise too close to tell if one is within that margin. Signs are counted likewise. A percentage is null where the mean size is within the margin. Agreement between methods doesn't show that they're right.", "quantities": [{"quantity": "barrier for hopping, in the easiest direction, in eV", "methods_and_checks": ["Plane-wave PAW in the DFT code. Sites and paths were searched on a learned potential that was corrected to each member's first method, and were converged in every semilocal one, while any hybrid's values are single points. A barrier for hopping is the highest saddle on the lowest route that was found from the adatom's lowest site to a copy of it, less that site's energy. On flat faces, mostly of metals, r²SCAN+rVV10's barriers have a median error of 26% against 87 measurements, which misses our mark of 20%. No strained, capped, alloyed or partly covered metal was among them."], "members": [{"member": "Co", "RPBE": 0.926, "r²SCAN+rVV10": 0.72}, {"member": "Cu", "RPBE": 0.394, "r²SCAN+rVV10": 0.438}, {"member": "Mo", "note": "Its own record lists a doubt.", "RPBE": 1.223, "r²SCAN+rVV10": 0.733}, {"member": "Ru", "RPBE": 1.177, "r²SCAN+rVV10": 1.015}], "agreement": {"margin": 0.02, "r²SCAN+rVV10 against RPBE": {"on_each_member's_sign": {"agree": 4, "disagree": 0}, "on_each_pair's_order": {"agree": 4, "disagree": 1, "too_close_to_tell": 1}, "mean_difference": -0.204, "mean_absolute_difference_as_percent_of_the_mean_size": 24.2, "mean_absolute_difference_in_changes_between_members_as_percent_of_their_mean_size": 60.1}}}, {"quantity": "barrier for exchange with a surface atom, in eV", "methods_and_checks": ["Plane-wave PAW in the DFT code. Sites and paths were searched on a learned potential that was corrected to each member's first method, and were converged in every semilocal one, while any hybrid's values are single points. In an exchange the adatom takes a surface atom's place, and that atom becomes the adatom. On flat faces, mostly of metals, r²SCAN+rVV10's barriers have a median error of 26% against 87 measurements, which misses our mark of 20%. No strained, capped, alloyed or partly covered metal was among them."], "members": [{"member": "Co", "RPBE": 1.243, "r²SCAN+rVV10": 1.321}, {"member": "Mo", "note": "Its own record lists a doubt.", "RPBE": 1.237}, {"member": "Ru", "RPBE": 1.214, "r²SCAN+rVV10": 1.38}], "agreement": {"margin": 0.02, "r²SCAN+rVV10 against RPBE": {"on_each_member's_sign": {"agree": 2, "disagree": 0}, "on_each_pair's_order": {"agree": 0, "disagree": 1}, "mean_difference": 0.122, "mean_absolute_difference_as_percent_of_the_mean_size": 9.9, "mean_absolute_difference_in_changes_between_members_as_percent_of_their_mean_size": 303.4}}}, {"quantity": "adsorption energy, in eV", "methods_and_checks": ["Plane-wave PAW in the DFT code. Sites and paths were searched on a learned potential that was corrected to each member's first method, and were converged in every semilocal one, while any hybrid's values are single points. An adsorption energy is from the clean slab and the free atom, and is negative where the atom binds. Against 26 measured adsorption energies of metal atoms, nearly all on metals, r²SCAN+rVV10's median error is 26% (0.53 eV; always guessing the measured median gives 15%), and it binds too strongly in 21. That misses our mark of 10%."], "members": [{"member": "Co", "RPBE": -3.723, "r²SCAN+rVV10": -4.323}, {"member": "Cu", "RPBE": -2.795, "r²SCAN+rVV10": -3.732}, {"member": "Mo", "note": "Its own record lists a doubt.", "RPBE": -3.715, "r²SCAN+rVV10": -3.632}, {"member": "Ru", "RPBE": -4.619, "r²SCAN+rVV10": -5.364}], "agreement": {"margin": 0.02, "r²SCAN+rVV10 against RPBE": {"on_each_member's_sign": {"agree": 4, "disagree": 0}, "on_each_pair's_order": {"agree": 4, "disagree": 1, "too_close_to_tell": 1}, "mean_difference": -0.55, "mean_absolute_difference_as_percent_of_the_mean_size": 15.9, "mean_absolute_difference_in_changes_between_members_as_percent_of_their_mean_size": 58.5}}}]}